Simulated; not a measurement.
{"material": "amorphous Zn₇₇Sn₂₃ oxide", "nominal_atomic_percent": {"O": 55.16, "Sn": 10.31, "Zn": 34.53}, "how_its_cells_were_made": "The learned potential PET-MAD-S 1.6 cooled 6 melts of about 99 atoms (starting temperature 3300 to 3500 K) at 72 to 77 K/ps, with its pressure corrected to DFT's, to 45% of their starting temperature, and then to 300 K in a few ps. VASP, in r²SCAN+rVV10 without spin, then relaxed each glass's atoms and volume at 0 K. Springs kept the hot anions from pairing. So fast a quench leaves more disorder than a real glass has, and the composition may really crystallise or unmix.", "cell": "Number 1 of 6. One cell's values scatter about the glass's.", "atoms_in_the_cell": {"O": 54, "Sn": 10, "Zn": 34}, "structure": {"method": "A learned potential's quench, last relaxed in r²SCAN+rVV10 by our DFT code.", "cubic_cell_side_angstrom": 10.654, "positions_angstrom": {"O": [[10.38, 0.66, 2.44], [5.88, 5.68, 2.4], [10.27, 4.53, 8.41], [1.92, 4.51, 5.8], [7.96, 3.12, 2.73], [6.72, 8.38, 5.33], [4.07, 7.52, 6.99], [9.61, 0.79, 8.32], [0.08, 3.94, 2.95], [9.37, 2.41, 10.61], [4.54, 5.56, 4.72], [2.98, 10.34, 5.68], [8.74, 9.74, 10.22], [7.76, 0.94, 4.24], [5.37, 5.9, 9.86], [7.08, 8.21, 1.45], [5.36, 2.89, 4.2], [8.81, 8.88, 7.28], [0.84, 10.34, 10.22], [7.15, 0.59, 1.29], [1.14, 9.21, 7.53], [4.44, 8.21, 3.89], [10.12, 8.32, 1.75], [3.2, 0.9, 0.81], [7.42, 3.94, 5.75], [9.83, 6.11, 6.11], [7.99, 6.51, 3.88], [2.59, 7.85, 10.01], [9.47, 8.79, 4.35], [5.15, 0.3, 3.56], [6.66, 0.38, 9.08], [0.31, 5.46, 0.33], [10.06, 7.55, 9.38], [0.32, 0.47, 5.33], [4.25, 2.15, 6.59], [2.29, 5.73, 8.25], [2.74, 5.24, 2.8], [6.59, 8.29, 9.14], [9.97, 3.16, 5.8], [5.1, 2.97, 1.66], [2.2, 9.63, 2.22], [2.41, 2.14, 3.7], [4.99, 2.53, 9.36], [5.1, 4.89, 7.4], [2.97, 4.35, 0.22], [3.52, 10.48, 8.73], [7.75, 3.61, 8.67], [7.61, 6.34, 7.32], [1.39, 2.06, 8.06], [4.75, 9.34, 0.62], [1.12, 2.44, 0.94], [1.51, 7.64, 4.6], [8.21, 5.61, 0.62], [5.68, 10.4, 6.65]], "Sn": [[4.99, 1.06, 8.07], [4.56, 4.34, 3.04], [8.51, 7.54, 5.68], [2.89, 9.76, 10.55], [10.18, 9.54, 8.73], [6.72, 9.68, 0.1], [8.75, 4.55, 7.06], [6.37, 1.73, 2.69], [1.76, 1.0, 2.22], [1.44, 4.37, 1.5]], "Zn": [[1.22, 9.43, 5.52], [3.54, 5.54, 6.52], [3.86, 1.32, 4.84], [7.83, 5.05, 2.56], [8.25, 7.35, 8.83], [0.86, 6.0, 5.38], [3.16, 6.81, 3.93], [0.43, 1.75, 9.78], [9.09, 4.27, 10.12], [5.97, 6.92, 4.06], [9.66, 2.52, 1.88], [10.42, 1.57, 6.8], [5.89, 4.18, 9.03], [8.41, 8.13, 2.79], [6.36, 6.55, 0.67], [3.44, 5.98, 9.95], [0.98, 3.24, 4.57], [8.42, 2.79, 4.64], [0.82, 8.45, 3.02], [9.92, 10.14, 0.98], [6.52, 10.26, 4.86], [9.51, 0.1, 4.2], [4.38, 8.98, 5.78], [5.54, 3.64, 6.03], [4.37, 9.5, 2.51], [7.07, 9.59, 7.68], [2.26, 0.48, 7.32], [8.09, 1.67, 9.37], [0.65, 6.1, 9.13], [5.64, 6.75, 8.0], [2.58, 7.98, 8.06], [1.5, 3.93, 7.68], [3.84, 2.62, 0.19], [9.68, 6.89, 0.64]]}}, "density": {"method": "The volume that VASP's r²SCAN+rVV10 gave after the learned potential's quench.", "known_error": "It was 4% from the measured density (root mean square) in 45 oxide glasses and dense films.", "g_per_cm3": 5.87}, "thermal_conductivity": {"method": "Calculated by the harmonic theory of Allen and Feldman, in r²SCAN+rVV10 without spin, by our plane-wave PAW DFT code. That relaxed the cell's atoms again at its volume, to 0.003 eV/Å, and found its force constants by perturbation theory, at 500 eV and Γ. They were interpolated to 4×4×4 wavevectors, with the long-ranged forces of the Born charges. A mode's diffusivity sums its couplings to the others by the heat flux, and we gave that sum's delta function a Gaussian's standard deviation of 0.96 meV, which is four spacings of the lower half of the modes. The modes have Bose–Einstein statistics, and the structure is frozen at every temperature. Anharmonicity, the long free paths of sound waves, any electrons' heat and a film's interfaces are left out.", "known_error": "It usually reads low, and it failed its check on films. For about 55 bulk oxide glasses at room temperature, it gave a median 0.8 of the measured value, and 0.65 to 1.1 for eight in ten. About a quarter of those were measured as diffusivities, which we multiplied by our own heat capacities. For 19 oxide and nitride films the median was 0.8 too, but that range was 0.5 to 1.6, and it predicted the changes between one laboratory's films no better than assuming none. In–Zn and In–Ga–Zn oxides read 0.45 to 0.75, and no oxide of Hf or Zr could be checked. Other temperatures are nearly unchecked, and the cold values can be much lower still, as Si₃N₄'s was at 100 K.", "at_300_k_w_per_m_k": 0.809, "along_x_y_and_z_at_300_k_w_per_m_k": [0.784, 0.869, 0.774], "by_temperature_w_per_m_k": {"100 K": 0.479, "150 K": 0.615, "200 K": 0.705, "250 K": 0.767, "300 K": 0.809, "400 K": 0.859, "500 K": 0.886, "600 K": 0.902}}, "dielectric_response": {"method": "Perturbation theory in r²SCAN+rVV10 by our DFT code, on a shifted 2×2×2 mesh, with the ions' part from the harmonic modes at Γ. One soft mode can dominate that part in a cell.", "known_error": "These weren't themselves checked against measurements. In 356 oxide cells both constants were a median 2% above those of a method in VASP, whose static constant erred by about 25% against measured oxides. That one was 1.6 to 1.8 times too high for five of nine films with much La or Zr, and only 0.4 to 0.6 of the four highest measured constants, those of Nb₂O₅, SrTa₂O₆, LaLuO₃ and a bismuth borate.", "electronic_dielectric_constant": 4.28, "static_dielectric_constant": 13.2, "mean_born_charges_e": {"O": -2.06, "Sn": 3.91, "Zn": 2.12}}, "run_times": ["r²SCAN+rVV10 relaxation, perturbation theory with a field and Allen–Feldman sums in our DFT code (98 atoms): 551 s on 16 vCPUs (AMD EPYC)."]}